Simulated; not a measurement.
{"material": "HfO2 with Al on 12.5% of the cation sites and compensating vacancies on 3.12% of the O sites, as a (111) film at +2% biaxial strain", "series": ["HfO2 with 2n Al on cation sites and n anion vacancies, in a cell of 32 formula units, as a (111) film at +2% strain: the number n changes", "Fluorite oxides with 4 Al on cation sites and 2 anion vacancies, in a cell of 32 formula units, as a (111) film at +2% strain: the host changes", "HfO2 with 4 Al on cation sites and 2 anion vacancies, in a cell of 32 formula units, as a (111) film: the strain changes", "HfO2 with 4 X on cation sites and 2 anion vacancies, in a cell of 32 formula units, as a (111) film at +2% strain: the element X changes"], "method": "Plane-wave PAW DFT in our DFT code, with static nuclei, in a neutral periodic cell of 32 formula units, Hf28Al4O62. Structures were searched with the learned potential PET-MAD, which also proposed the steps, and relaxed on r²SCAN+rVV10's forces at the k-point (¼, ¼, ¼). Values in r²SCAN, PBEsol and LDA are each relaxed again in that functional, on its own lattice, and HSE06's are single points on the r²SCAN+rVV10 structures. Energies, gaps and charges are taken on four k-points that include Γ, after a search for lower electronic states, which also tries spin in the main method, and in the others if the gap is narrow. A gap is between the last filled and the first empty level there, a defect's included. The smooth cutoff is centred at 570 eV, or 510 eV in HSE06. The film is a bulk cell with no surfaces, whose plane is held at this strain from the same composition's stress-free polar phase (positive is tensile). It can stretch and shear out of that plane. The polar phase's long axis is a, its polar and spacer layers alternate along b, and its polar axis is c. Space groups are those of the pure oxides. Each phase was tested for a plateau by relaxing its atoms further, towards 0.001 eV/Å, and then its cell if they moved, and any fall of over 0.5 meV per formula unit was kept. The cations are in one fixed quasi-random arrangement. Coordinations are Hoppe's effective ones, with their weighted bond lengths. PET-MAD tried each compensating vacancy or guest anion on each site in turn, separately in each stress-free phase. With several such vacancies that reaches only a few of their arrangements, so a phase's lowest one may lie several to tens of meV per formula unit under the one that is given. The search for the tetragonal phase leans against forms in which Hf and Zr lose their eighth bond, and of two searches for a sevenfold phase, one that keeps it whole is preferred to one that half collapses. Each rival phase is clamped to the same plane, in the lowest of the orientations that fit it best. The polar phase has the film's named orientation, and is listed again in its own lowest one, which is the fair match for its rivals. Lattices are in the first one's axes. The orientations that are tried follow the pure phase's shape and symmetry, so with dopants or vacancies an untried one can lie lower. For the monoclinic phase, a second search over more orientations found a form that is 25.6 meV per formula unit lower in r²SCAN+rVV10. Each other functional tried both forms, and has its lower one, which is the second search's in r²SCAN, PBEsol and LDA. For the other phases the other methods keep the main one's orientations, which needn't be their lowest, as the functionals differ in how far they favour a denser one. A phase that wasn't found may last in an orientation that fits less well. Two cells' levels are lined up by the mean electrostatic potential at their O atoms. There is no vibrational, surface or interface energy.", "known_errors": ["The checks against measurements give mean differences, for r²SCAN+rVV10 unless another method is named. Our marks were set beforehand. A value's is in brackets, and changes between compositions or stresses have to be within 50% of their size, with 80% going the right way.", "The polar phase's lattice constants, against measured ones of HfO2 with Ce, Y or Zr and of ZrO2: 0.6% off on 16 values (mark 1%). This met our marks.", "The HSE06 gap, against a film of Hf0.5Zr0.5O2: 6% too high on 1 value (mark 10%). This met our marks.", "The tetragonal phase's energy over the monoclinic's at 0 K, against the heats of that change in hot HfO2 and ZrO2: 28% too high on 2 values (mark 30%); the change is 98% off. This missed our marks.", "Whether the dopants with which one lab found a high remanent polarisation (Y, La, Sr, Ba, Nd, Sm and Er) favour polar over monoclinic HfO2, at 6.25%, more than those with a low one (Al, Ga, In, Mg, Co and Ni): 42 of 42 pairs go the right way. This met our marks. The order within either group wasn't tested.", "Which way HfO2's phases move with more Y, Sr, Ba, Mg or Ce, against experiment: 5 of 6 go the right way. This met our marks. The wrong one is Mg's.", "Other dopants weren't checked, nor the effects of vacancies or strain.", "VASP's r²SCAN+rVV10 differs by 6% on 23 energies (of 36 meV per formula unit on average).", "In undoped crystals, on 33 energies (of 47 meV per formula unit on average), the differences from the RPA are 6% for r²SCAN+rVV10, 33% for r²SCAN, 13% for PBEsol, 35% for LDA and 50% for HSE06.", "A doped cell's stress-free phases are searched twice, the second time harder. So a lower form may remain.", "Another quasi-random arrangement of the dopants changed 84 energies between phases by 24% on average, and 28 meV per formula unit at most."], "doubts": ["Some of these results are doubtful; see the notes after them."], "energy_over_the_monoclinic_phase_meV_per_formula_unit": {"antipolar orthorhombic (Pbca)": {"r²SCAN+rVV10": 53.0, "r²SCAN": 62.9, "PBEsol": 56.6, "LDA": 49.2, "HSE06": 69.6, "methods_agree_on_the_sign": "yes"}, "tetragonal (P4₂/nmc)": {"r²SCAN+rVV10": -30.1, "r²SCAN": -32.2, "PBEsol": -23.0, "LDA": -26.1, "HSE06": -27.7, "methods_agree_on_the_sign": "yes"}}, "lowest_of_these": {"r²SCAN+rVV10": "tetragonal", "r²SCAN": "tetragonal", "PBEsol": "tetragonal", "LDA": "tetragonal", "HSE06": "tetragonal"}, "phases": {"polar orthorhombic (Pca2₁)": {"search": "PET-MAD relaxed 17 starts, of which 12 kept this phase, and r²SCAN+rVV10 refined 1.", "not_found": "In r²SCAN+rVV10 it relaxed to a structure nearer to the tetragonal phase. It ended 0.39 Å rms from the pure tetragonal phase, with 3 atoms over 0.7 Å from its sites, and 49% of the way to the polar phase. That end lies at -28.0 meV per formula unit from the monoclinic phase."}, "monoclinic (P2₁/c)": {"search": "PET-MAD relaxed 34 starts, of which 19 kept this phase, and r²SCAN+rVV10 refined 9.", "r²SCAN+rVV10": {"a_b_c_A": [5.101, 5.284, 4.895], "angles_deg": [90.2, 95.7, 90.5], "volume_per_cation_site_A3": 32.82, "by_element": {"Al": {"coordination": 5.2, "bond_A": 1.914, "bader_charge_e": 2.59}, "Hf": {"coordination": 6.5, "bond_A": 2.117, "bader_charge_e": 2.71}, "O": {"coordination": 3.2, "bond_A": 2.085, "bader_charge_e": -1.39}}, "mean_stress_in_the_plane_GPa": 1.1}, "r²SCAN": {"a_b_c_A": [5.13, 5.293, 4.913], "angles_deg": [90.2, 95.7, 90.5]}, "PBEsol": {"a_b_c_A": [5.1, 5.288, 4.89], "angles_deg": [90.2, 95.7, 90.4]}, "LDA": {"a_b_c_A": [5.042, 5.249, 4.844], "angles_deg": [90.2, 95.7, 90.4]}, "gap_eV": {"r²SCAN+rVV10": 4.35, "r²SCAN": 4.38, "PBEsol": 3.8, "LDA": 3.77, "HSE06": 5.5}, "lowest_sites_found": [{"what": "anion vacancy", "bonded_sites": ["Al", "Al", "Hf", "Hf"], "nearest_dopant_A": 2.1, "nearest_vacancy_A": 2.9}, {"what": "anion vacancy", "bonded_sites": ["Al", "Hf", "Hf"], "nearest_dopant_A": 2.1, "nearest_vacancy_A": 2.9}]}, "antipolar orthorhombic (Pbca)": {"search": "PET-MAD relaxed 30 starts, of which 29 kept this phase, and r²SCAN+rVV10 refined 4.", "r²SCAN+rVV10": {"a_b_c_A": [5.221, 4.994, 5.083], "angles_deg": [91.4, 92.0, 92.4], "volume_per_cation_site_A3": 33.07, "by_element": {"Al": {"coordination": 5.0, "bond_A": 1.905, "bader_charge_e": 2.59}, "Hf": {"coordination": 6.5, "bond_A": 2.132, "bader_charge_e": 2.72}, "O": {"coordination": 3.2, "bond_A": 2.097, "bader_charge_e": -1.4}}, "mean_stress_in_the_plane_GPa": 6.0}, "r²SCAN": {"a_b_c_A": [5.236, 5.009, 5.099], "angles_deg": [91.4, 92.2, 92.5]}, "PBEsol": {"a_b_c_A": [5.219, 4.996, 5.081], "angles_deg": [91.4, 92.0, 92.4]}, "LDA": {"a_b_c_A": [5.171, 4.952, 5.035], "angles_deg": [91.5, 91.8, 92.3]}, "gap_eV": {"r²SCAN+rVV10": 4.55, "r²SCAN": 4.6, "PBEsol": 4.03, "LDA": 3.99, "HSE06": 5.68}, "lowest_sites_found": [{"what": "anion vacancy", "bonded_sites": ["Al", "Hf", "Hf"], "nearest_dopant_A": 2.2, "nearest_vacancy_A": 2.8}, {"what": "anion vacancy", "bonded_sites": ["Al", "Al", "Hf", "Hf"], "nearest_dopant_A": 2.1, "nearest_vacancy_A": 2.8}]}, "tetragonal (P4₂/nmc)": {"search": "PET-MAD relaxed 19 starts, of which 19 kept this phase, and r²SCAN+rVV10 refined 3.", "r²SCAN+rVV10": {"a_b_c_A": [5.231, 5.054, 5.056], "angles_deg": [91.0, 92.2, 91.6], "volume_per_cation_site_A3": 33.37, "by_element": {"Al": {"coordination": 4.5, "bond_A": 1.829, "bader_charge_e": 2.58}, "Hf": {"coordination": 6.3, "bond_A": 2.12, "bader_charge_e": 2.73}, "O": {"coordination": 3.0, "bond_A": 2.072, "bader_charge_e": -1.4}}, "mean_stress_in_the_plane_GPa": 2.3, "rms_shift_from_the_pure_phase_A": 0.39, "share_of_Hf_and_Zr_with_eight_bonds_of_those_that_vacancies_allow": 0.33}, "r²SCAN": {"a_b_c_A": [5.254, 5.066, 5.068], "angles_deg": [91.1, 92.4, 91.7]}, "PBEsol": {"a_b_c_A": [5.225, 5.055, 5.057], "angles_deg": [91.0, 92.2, 91.6]}, "LDA": {"a_b_c_A": [5.168, 5.011, 5.017], "angles_deg": [91.0, 92.1, 91.6]}, "gap_eV": {"r²SCAN+rVV10": 4.84, "r²SCAN": 4.87, "PBEsol": 4.29, "LDA": 4.28, "HSE06": 6.03}, "lowest_sites_found": [{"what": "anion vacancy", "bonded_sites": ["Al", "Hf", "Hf", "Hf"], "nearest_dopant_A": 2.1, "nearest_vacancy_A": 5.6}, {"what": "anion vacancy", "bonded_sites": ["Al", "Al", "Hf", "Hf"], "nearest_dopant_A": 2.0, "nearest_vacancy_A": 5.6}]}, "non-polar orthorhombic (Pbcn)": {"search": "PET-MAD relaxed 20 starts, of which 19 kept this phase, and r²SCAN+rVV10 refined 3.", "not_found": "In r²SCAN+rVV10 it relaxed to a structure nearer to the tetragonal phase. It ended 0.41 Å rms from the pure tetragonal phase, with 5 atoms over 0.7 Å from its sites, and 46% of the way to the polar phase. That end lies at -27.7 meV per formula unit from the monoclinic phase."}, "best-oriented polar": {"search": "PET-MAD relaxed 19 starts, of which 15 kept this phase, and r²SCAN+rVV10 refined 2.", "not_found": "In r²SCAN+rVV10 it distorted past our own limits for counting it as that phase. It ended 0.37 Å rms from the pure polar phase, with 4 atoms over 0.7 Å from its sites, and 45% of the way to the Pbcn phase. That end lies at +7.4 meV per formula unit from the monoclinic phase."}}, "r²SCAN+rVV10_structure_of_the_polar_start's_end": {"cell_A": [[10.438, -0.141, -0.119], [-0.267, 10.004, -0.119], [-0.267, -0.141, 10.136]], "fractional_positions": {"Al": "0.9869 0.9936 0.0676; 0.2360 0.4899 0.2529; 0.5611 0.4609 0.4948; 0.4855 0.7510 0.7797", "Hf": "0.0242 0.0088 0.5297; 0.9800 0.2579 0.2640; 0.9648 0.2858 0.7622; 0.0118 0.4984 0.0290; 0.0171 0.5062 0.5140; 0.9790 0.7750 0.2797; 0.0046 0.7748 0.7846; 0.2424 0.9965 0.2434; 0.2753 0.9779 0.7504; 0.2557 0.2554 0.0332; 0.2484 0.2647 0.5015; 0.2338 0.4789 0.7696; 0.2622 0.7340 0.9964; 0.2408 0.7485 0.4863; 0.5064 0.9896 0.0359; 0.5178 0.9591 0.5441; 0.4874 0.2504 0.2851; 0.4795 0.2534 0.7800; 0.5202 0.5025 0.0145; 0.4812 0.7322 0.2776; 0.7235 0.9856 0.2920; 0.7569 0.9879 0.7896; 0.7340 0.2393 0.0257; 0.7451 0.2277 0.5262; 0.7435 0.4924 0.2660; 0.7325 0.5053 0.7663; 0.7651 0.7545 0.0208; 0.7705 0.7502 0.5379", "O": "0.1390 0.1055 0.1053; 0.0813 0.1456 0.3898; 0.1763 0.1096 0.6308; 0.1038 0.3636 0.1449; 0.1599 0.4018 0.3888; 0.0944 0.3679 0.6359; 0.1246 0.3440 0.8922; 0.1790 0.5969 0.1183; 0.0781 0.6483 0.3887; 0.1960 0.5952 0.6098; 0.0969 0.6155 0.8776; 0.0886 0.8711 0.1441; 0.1387 0.8955 0.3874; 0.1194 0.8594 0.6344; 0.1680 0.8697 0.8807; 0.3952 0.1312 0.1316; 0.3265 0.1423 0.3670; 0.4248 0.0900 0.6563; 0.3136 0.1339 0.8787; 0.3490 0.3797 0.1786; 0.4200 0.3658 0.4373; 0.3382 0.3503 0.6707; 0.3820 0.3820 0.9149; 0.4240 0.6484 0.0958; 0.3201 0.6284 0.3469; 0.3472 0.6375 0.8378; 0.3439 0.8783 0.1292; 0.3877 0.8756 0.3923; 0.3769 0.8215 0.6386; 0.4203 0.8785 0.8834; 0.6479 0.1126 0.1521; 0.5812 0.1004 0.4012; 0.6728 0.0797 0.6338; 0.5805 0.1321 0.9053; 0.5975 0.3621 0.1415; 0.6592 0.3555 0.3919; 0.5964 0.3468 0.6400; 0.6399 0.3797 0.8920; 0.6753 0.6074 0.1127; 0.5707 0.5756 0.3500; 0.6580 0.5881 0.5927; 0.5882 0.6274 0.8604; 0.5922 0.8644 0.1699; 0.6366 0.8451 0.4190; 0.6170 0.8384 0.6832; 0.6692 0.9032 0.9393; 0.8999 0.1403 0.1098; 0.8266 0.1519 0.3620; 0.9147 0.1471 0.6153; 0.8317 0.1688 0.8610; 0.8499 0.3869 0.1273; 0.9050 0.4074 0.3726; 0.8430 0.3862 0.6333; 0.8899 0.4317 0.8740; 0.9234 0.6504 0.1159; 0.8224 0.6558 0.3652; 0.9273 0.6461 0.6221; 0.8308 0.6794 0.8506; 0.8465 0.8922 0.1607; 0.8845 0.8978 0.4127; 0.8733 0.8896 0.6644; 0.9245 0.9176 0.9144"}}, "notes_on_the_results": {"doubts": ["The cell that is listed as tetragonal is so only on average. It has distorted with the cell's own period, and only 33% of the Hf and Zr that could have eight bonds keep them. An undistorted tetragonal phase would lie higher."]}, "run_times": ["one phase's search with PET-MAD, and its r²SCAN+rVV10 relaxations in our DFT code, 5 runs (94 atoms): 1,543 to 2,860 s each on 4 vCPUs (AMD EPYC).", "one phase's search with PET-MAD, and its r²SCAN+rVV10 relaxations in our DFT code, 5 runs (94 atoms): 2,446 to 3,570 s each on 8 vCPUs (AMD EPYC).", "tighter r²SCAN+rVV10 relaxations of the phases in our DFT code, 5 runs (94 atoms): 49 to 219 s each on 8 vCPUs (AMD EPYC, AMD EPYC 9755, Intel Xeon).", "one phase's r²SCAN+rVV10 relaxations in our DFT code as a clamped film, with starts and steps from PET-MAD, 7 runs (94 atoms): 282 to 849 s each on 8 vCPUs (AMD EPYC, AMD EPYC 9755, Intel Xeon).", "r²SCAN+rVV10 single points in our DFT code, with a search for lower electronic states and Bader charges (94 atoms): 1,081 s on 8 vCPUs (AMD EPYC).", "the phases, bands and saddle relaxed again in r²SCAN, in our DFT code, with steps from PET-MAD, 2 runs (94 atoms): 158 to 314 s each on 8 vCPUs (AMD EPYC 9755).", "tighter r²SCAN relaxations of the phases in our DFT code, 2 runs (94 atoms): 74 to 188 s each on 8 vCPUs (AMD EPYC 9755).", "r²SCAN single points in our DFT code, with a search for lower electronic states (94 atoms): 302 s on 8 vCPUs (AMD EPYC 9755).", "the phases, bands and saddle relaxed again in PBEsol, in our DFT code, with steps from PET-MAD, 2 runs (94 atoms): 93 to 169 s each on 8 vCPUs (AMD EPYC 9755).", "tighter PBEsol relaxations of the phases in our DFT code, 2 runs (94 atoms): 53 to 184 s each on 8 vCPUs (AMD EPYC 9755).", "PBEsol single points in our DFT code, with a search for lower electronic states (94 atoms): 199 s on 8 vCPUs (AMD EPYC 9755).", "the phases, bands and saddle relaxed again in LDA, in our DFT code, with steps from PET-MAD, 2 runs (94 atoms): 166 to 279 s each on 8 vCPUs (AMD EPYC 9755).", "tighter LDA relaxations of the phases in our DFT code, 2 runs (94 atoms): 111 to 128 s each on 8 vCPUs (AMD EPYC 9755).", "LDA single points in our DFT code, with a search for lower electronic states (94 atoms): 78 s on 8 vCPUs (AMD EPYC 9755).", "HSE06 single points in our DFT code, with a search for lower electronic states, 2 runs (94 atoms): 31 to 33 s each on one H100."]}